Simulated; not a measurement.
{"formula": "LaS2", "space_group": "Pnma", "property": "orbital make-up of the electronic states", "method": {"name": "r²SCAN, with Löwdin's projections of the states", "program": "our DFT code", "known_error": "In our tests on 61 crystals, our DFT code and VASP agreed within 0.05 eV on a centre and 1 point on a share nine times in ten, but another choice of orbitals often changes a share by 10 to 60% of itself, and typically moves a centre by 0.1 eV, or by 0.3 for an early metal's d and 0.7 for a metal's p."}, "notes": ["Our DFT code projects the states on free atoms' orbitals, made orthogonal by Löwdin's method, and our own script averages over energy, so counts and shares are approximate.", "A shell's centre is the mean energy of the middle 80% of its filled states, over all its element's atoms, and its marks are the means around their 10% and 90% points. Its count includes its share of the bonds, so a formally empty shell has one too.", "Energies are from the valence-band top, and states are counted down to −12 eV, or −17 for La 5d and S 3p. A shell may have gaps between its marks, so its centre is a mean and needn't be a level. Weight in a distant band can pull a mark far out, and the centre too.", "The shares of the highest filled and the lowest empty state are means over any states that are degenerate with them. Those within 0.3 eV can differ, since a flatter band nearby can outweigh that state.", "The rest of the states lies in shells that aren't named, such as most elements' outer s, or in no orbital, as between the atoms. Most metals' empty p shells aren't projected on, so their neighbours' counts and shares take in part of that weight.", "The d shell of La is wide enough to take in part of the neighbours' states, so its weight in the filled states can be too high.", "The f shell of La is empty in the free atom, so its count is mixed in from other states, and its weight in the filled states depends much on the projection.", "r²SCAN puts the empty f levels of La too low, so their share of the lowest empty states can be too high."], "structure": {"cell": {"a": 8.185, "b": 16.42, "c": 4.165}, "sites": [["La", "8d", 0.1301, 0.1116, 0.2161], ["S", "4c", 0.0995, 0.25, 0.6591], ["S", "4c", 0.3939, 0.25, 0.1432], ["S", "8d", 0.1255, 0.5672, 0.2378]], "relaxed_in": "r²SCAN", "starting_structure": "a calculated one from the Materials Project"}, "values": {"filled_shells": {"La 5d": {"electrons_per_atom": 1.8, "centre_eV": null, "lower_mark_eV": null, "upper_mark_eV": -1.5}, "La 4f": {"electrons_per_atom": 0.2, "centre_eV": -1.86, "lower_mark_eV": -5.3, "upper_mark_eV": -0.8}, "S 3p": {"electrons_per_atom": 4.5, "centre_eV": -2.65, "lower_mark_eV": -5.3, "upper_mark_eV": -1.1}}, "shares_within_0.3_eV_of_the_valence_band_top_percent": {"S 3p": 88, "La 5d": 4, "La 4f": 4, "the rest": 4}, "shares_within_0.3_eV_of_the_conduction_band_bottom_percent": {"La 5d": 84, "La 4f": 6, "S 3p": 3, "the rest": 7}, "shares_of_the_highest_filled_state_percent": {"S 3p": 88, "La 4f": 4, "La 5d": 4, "the rest": 4}, "shares_of_the_lowest_empty_state_percent": {"La 5d": 88, "La 4f": 4, "S 3p": 1, "the rest": 7}}, "ground_state": {"method": "r²SCAN", "program": "our DFT code", "energy_above_hull_meV_per_atom": 0, "magnetic_order": "none"}, "notes_on_the_results": {"notes": ["Part of La 5d lies far down, among the s bands, which pull its lower mark down to −12.0 eV, and can pull its centre too, which comes out at −3.80 eV, so neither is given as a value.", "The remaining notes are on the crystal's structure and ground state.", "The crystal's relaxation began in space group Pna2_1 with 24 atoms in the primitive cell, and ended within 0.03 Å of the higher symmetry of space group Pnma.", "At its size, the gap in r²SCAN is typically 20 to 40% too narrow, by our tests, and can be under half the real one."]}, "run_times": {"this_property": ["Our DFT code, r²SCAN single point with density of states (24 atoms, 84 k-points, 364-point k-mesh for the density of states): 51 s on 16 vCPUs (AMD EPYC)."]}}